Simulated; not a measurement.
{"formula": "Zn2Ti3O8", "space_group": "C2/m", "property": "Seebeck coefficient against doping and temperature", "of": {"carriers": "holes"}, "method": {"name": "Boltzmann equation at a constant relaxation time, on HSE06's bands with spin–orbit coupling, as our own script fitted them to its levels and r²SCAN's", "program": "The DFT code and BoltzTraP2 26.3.1", "known_error": "In our only tests with gaps over 1 eV in r²SCAN, on three oxides and TiCoSb, whose gaps reach 2.2 eV, it fell short of all 14 measured coefficients, typically by a third."}, "notes": ["BoltzTraP2 interpolated the bands from 255 k-points that symmetry leaves distinct, and misses further points near the edges by about 1 meV.", "Each mass is that of one parabolic band with as many holes and the same conductivity or Seebeck coefficient.", "The values without an axis are for grains of all orientations side by side. In so low a symmetry the axes are the conductivity's principal ones, which are found anew at each doping and temperature.", "While one sign of carrier conducts, the coefficient depends on how the relaxation time changes with energy, and not on its length. The second set of values has scattering in proportion to the density of states, which in doped crystals missed measurements by more, nearly always falling short, and sometimes had the wrong sign.", "Doping only moves the Fermi level in the static crystal's bands, which is crude at 10²¹ per cm³. Phonon drag and polarons are left out, and whether the crystal can be so doped or so heated isn't calculated.", "The remaining notes are on the crystal's structure and ground state.", "The gap in r²SCAN is typically 20 to 30% too narrow, by our tests."], "caution": "Some of these results are doubtful; see the notes after them.", "structure": {"cell": {"a": 10.193, "b": 5.997, "c": 5.074, "beta": 111.5}, "sites": [["Zn", "4i", 0.3157, 0, 0.846], ["Ti", "2a", 0, 0, 0], ["Ti", "4h", 0, 0.2661, 0.5], ["O", "4i", 0.1112, 0, 0.7495], ["O", "4i", 0.3898, 0, 0.2744], ["O", "8j", 0.1062, 0.2319, 0.2573]], "relaxed_in": "r²SCAN", "starting_structure": "a calculated one from the Alexandria database"}, "values": {"net_doping_per_cm3": [1e+18, 1e+19, 1e+20, 1e+21], "seebeck_coefficient_microvolt_per_K": {"300 K": [673, 475, 284, 129], "600 K": [769, 570, 373, 182], "900 K": [807, 609, 411, 214]}, "seebeck_coefficient_with_scattering_by_density_of_states_microvolt_per_K": {"300 K": [583, 386, 196, 66], "600 K": [699, 501, 306, 132], "900 K": [757, 559, 361, 172]}, "seebeck_coefficient_by_axis_microvolt_per_K": {"best conducting": {"300 K": [679, 482, 290, 132], "600 K": [767, 569, 371, 178], "900 K": [799, 601, 402, 204]}, "second": {"300 K": [674, 476, 286, 134], "600 K": [776, 578, 381, 192], "900 K": [814, 616, 418, 221]}, "third": {"300 K": [640, 443, 251, 100], "600 K": [752, 554, 358, 179], "900 K": [831, 633, 436, 251]}}, "conductivity_over_relaxation_time_1e18_per_ohm_m_s": {"300 K": [0.014, 0.13, 1.3, 11], "600 K": [0.01, 0.1, 1.0, 9.5], "900 K": [0.0083, 0.083, 0.83, 7.7]}, "conductivity_over_relaxation_time_by_axis_1e18_per_ohm_m_s": {"best conducting": {"300 K": [0.023, 0.23, 2.2, 20], "600 K": [0.018, 0.18, 1.8, 16], "900 K": [0.014, 0.14, 1.4, 13]}, "second": {"300 K": [0.013, 0.13, 1.2, 11], "600 K": [0.01, 0.1, 1.0, 9.3], "900 K": [0.0083, 0.083, 0.83, 7.8]}, "third": {"300 K": [0.0051, 0.051, 0.48, 3.2], "600 K": [0.0031, 0.031, 0.31, 2.6], "900 K": [0.0025, 0.025, 0.25, 2.3]}}, "fermi_level_below_the_valence_band_top_eV": {"300 K": [-0.13, -0.07, -0.01, 0.08], "600 K": [-0.34, -0.22, -0.1, 0.04], "900 K": [-0.56, -0.38, -0.2, -0.01]}, "conductivity_mass_in_electron_masses": {"300 K": [2.1, 2.1, 2.1, 2.5], "600 K": [2.7, 2.7, 2.7, 3.0], "900 K": [3.4, 3.4, 3.4, 3.7]}, "seebeck_mass_in_electron_masses": {"300 K": [4.0, 4.0, 4.2, 5.0], "600 K": [4.2, 4.2, 4.2, 4.1], "900 K": [3.8, 3.8, 3.8, 3.6]}, "highest_power_factor_over_relaxation_time_1e10_W_per_m_K2_s": {"300 K": 19, "600 K": 31, "900 K": 35}, "doping_at_that_power_factor_per_cm3": {"300 K": 1e+21, "600 K": 1e+21, "900 K": 1e+21}, "seebeck_coefficient_at_that_power_factor_microvolt_per_K": {"300 K": 129, "600 K": 182, "900 K": 214}, "gap_of_these_bands_eV": 3.93}, "ground_state": {"method": "r²SCAN", "program": "dft", "energy_above_hull_meV_per_atom": 47, "magnetic_order": "none"}, "notes_on_the_results": {"notes": ["The bands are r²SCAN's, corrected by a fit to HSE06's own levels at 43 k-points. Near the edges the fit misses a point that is left out of it by about 4 meV, on average.", "The bands have a gap of 3.93 eV, against a gap of 2.72 eV in r²SCAN with spin–orbit coupling.", "Within 0.3 eV of their top, the valence bands have maxima at a point near k = (0, 0.42, 0) (2 valleys) and at Γ (one valley, 0.28 eV lower). Here k is in the reciprocal axes of the conventional cell. Valleys with a barrier of under 15 meV between them count as one.", "The highest power factor is sought among the dopings of 10¹⁷ to 10²¹ per cm³ that give the coefficient the carriers' own sign, and leave the Fermi level within 0.5 eV of the gap. At 300, 600 and 900 K it is still rising at one of those limits.", "The remaining notes are on the crystal's structure and ground state.", "The crystal lies 47 meV per atom above another structure of this formula, one from the Materials Project in space group P4_332."]}, "run_times": {"this_property": ["r²SCAN+SOC single point with band energies, 5 runs (13 atoms, 64 k-points): from 7 s (bands at 12 k-points) to 25 s (bands at 106 k-points) on 16 vCPUs (AMD EPYC), summing to 82 s.", "Gaussian-process model of a hybrid's correction to the bands, 3 runs: 1 to 2 s each on 4 vCPUs (Intel Xeon), summing to 5 s.", "HSE06+SOC single point with band energies, 2 runs (13 atoms, 30 k-points, light settings): 50 s (bands at 13 k-points) and 58 s (bands at 18 k-points) on 16 vCPUs (AMD EPYC).", "BoltzTraP2, band interpolation and Boltzmann transport (13 atoms, 11 bands, 255 irreducible k-points): 5 s on 4 vCPUs (Intel Xeon).", "BoltzTraP2, band interpolation and search for valleys (13 atoms, 11 bands, 255 irreducible k-points): 2 s on 4 vCPUs (Intel Xeon).", "Together these used 51 vCPU-minutes."]}}